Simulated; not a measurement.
{"formula": "Ba5Re3O15Cl", "space_group": "P6_3cm", "property": "effective masses", "method": {"name": "r²SCAN without spin–orbit coupling or phonons, as the bare bands' conductivity masses, averaged over each edge's carriers at 300 K", "program": "The DFT code and BoltzTraP2 26.3.1"}, "notes": ["A carrier's mass is the harmonic mean over directions.", "The distance to the next band is the least at one k-point, among the states within 0.1 eV of the edge.", "A density-of-states mass gives the effective density of states at 300 K, and can lie under the conductivity mass where a band isn't parabolic.", "Spin–orbit coupling on its heavy atoms can change the masses markedly.", "Coordinates of k are in the reciprocal axes of the conventional cell.", "The remaining notes are on the crystal's structure and ground state.", "The gap in r²SCAN is typically 20 to 30% too narrow, by our tests."], "caution": "Some of these results are doubtful; see the notes after them.", "structure": {"cell": {"a": 10.963, "c": 7.811}, "sites": [["Ba", "4b", "1/3", "2/3", 0], ["Ba", "6c", 0.2632, 0, 0.2396], ["Re", "6c", 0.3916, 0, 0.7946], ["O", "6c", 0.2965, 0, 0.6165], ["O", "12d", 0.1304, 0.5527, 0.2551], ["O", "12d", 0.1316, 0.3897, 0.9353], ["Cl", "2a", 0, 0, 0.4565]], "relaxed_in": "r²SCAN", "starting_structure": "a calculated one from the Materials Project"}, "values": {"electron_mass_mₑ": 33, "electron_masses_by_direction_mₑ": {"in the ab plane": 35, "along c": 29}, "electron_density_of_states_mass_mₑ": 18, "effective_density_of_conduction_states_at_300_K_per_cm3": 1.9e+21, "conduction_bottom_at": "Γ", "distance_to_the_next_conduction_band_eV": 0.0, "hole_mass_mₑ": 16, "hole_masses_by_direction_mₑ": {"in the ab plane": 18, "along c": 12}, "hole_density_of_states_mass_mₑ": 12, "effective_density_of_valence_states_at_300_K_per_cm3": 1.1e+21, "valence_top_at": "K", "distance_to_the_next_valence_band_eV": 0.0}, "ground_state": {"method": "r²SCAN", "program": "dft", "energy_above_hull_meV_per_atom": 0, "magnetic_order": "none"}, "notes_on_the_results": {"notes": ["The conduction band comes within 0.02 eV of its bottom at K too.", "With spin–orbit coupling the conduction bottom is at a point near k = (0, 0, 0.17), so the electrons' masses may differ from these.", "The interpolation failed our checks on a uniform k-mesh of 96 points, so these masses are from one of 216, with any finer points near the band edges."], "on_the_method": {"known_error": "We have no test on bands as narrow as its electrons' and holes', whose masses depend strongly on the functional, and whose real carriers often hop as small polarons."}}, "run_times": {"this_property": ["r²SCAN single point with band energies, 11 runs (48 atoms, 3×3×3 k-mesh): from 43 s (bands at 16 k-points) to 8.1 min (bands at 320 k-points) on 16 vCPUs, summing to 39 min.", "BoltzTraP2, band interpolation and Boltzmann transport, 2 runs (48 atoms, 12 bands): 4 s (86 irreducible k-points) and 16 s (215 irreducible k-points) on 4 vCPUs (AMD EPYC).", "Together these used 10 vCPU-hours."]}}